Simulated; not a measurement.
{"formula": "ZnWO4", "space_group": "P2/c", "property": "formation and cohesive energy", "units": {"formation energy": "eV per atom", "cohesive energy": "eV per atom"}, "notes": ["The measured volume is a single paper's, mostly at room temperature, and other papers' can differ from it by 1 or 2%.", "These energies are for 0 K, without zero-point motion, and without spin–orbit coupling unless their method names it.", "The starting structure is a measured one from the Crystallography Open Database, with 12 atoms in the primitive cell.", "The ground states with a U are in PBE+U (U = 6.2 eV on W).", "A method without structure_from relaxed the crystal itself. Its time sums all of its runs on this crystal, with any search of magnetic orders. A method with structure_from starts from that ground state, whose runs its time leaves out, and so does one with relaxed_again_from, which then relaxes the crystal by its own method. Runs on elements and free atoms, which many crystals share, are mostly left out too. Machines differ, so like runs' times can differ severalfold. K-points are counted before symmetry."], "calculated": {"learned potentials": [{"method": "PET-MAD (a learned potential that was trained on r²SCAN), at its own relaxed structure and not DFT's", "program": "UPET 0.3.1; MACE 0.3.16; ASE 3.30", "values": {"formation energy": -2.152}, "vCPU_hours": 0.83, "longest_run": "The learned potentials MACE-MPA-0, PET-MAD, PET-OMat and PET-OMATPES, relaxation in each (32 atoms): 97 s on 4 vCPUs (AMD EPYC)", "time_is_shared_with": ["PET-OMATPES"]}, {"method": "PET-OMATPES (a learned potential that was trained on r²SCAN), at its own relaxed structure and not DFT's", "program": "UPET 0.3.1; MACE 0.3.16; ASE 3.30", "values": {"formation energy": -2.098}, "vCPU_hours": 0.83, "longest_run": "The learned potentials MACE-MPA-0, PET-MAD, PET-OMat and PET-OMATPES, relaxation in each (32 atoms): 97 s on 4 vCPUs (AMD EPYC)", "time_is_shared_with": ["PET-MAD"]}], "the local density approximation": [{"method": "LDA", "program": "our DFT code", "notes": ["Its PAW files were made for PBE, and in tests two programs' LDA formation energies typically differed by 0.01 eV per atom, and by 0.02 in oxides."], "values": {"formation energy": -2.248}, "vCPU_hours": 0.058, "longest_run": "Our DFT code, LDA relaxation (12 atoms, 72 k-points, 9 steps): 21 s on 4 vCPUs (Intel Xeon)"}], "GGAs": [{"method": "BLYP", "program": "our DFT code", "values": {"formation energy": -2.052}, "vCPU_hours": 0.16, "longest_run": "Our DFT code, BLYP relaxation (12 atoms, 72 k-points, 14 steps): 39 s on 4 vCPUs (Intel Xeon)"}, {"method": "PBE", "program": "VASP 6.6.1", "values": {"formation energy": -1.924}}, {"method": "PBE", "program": "our DFT code", "values": {"formation energy": -1.926}, "vCPU_hours": 0.068, "longest_run": "Our DFT code, PBE relaxation (12 atoms, 72 k-points, 9 steps): 23 s on 4 vCPUs (Intel Xeon)"}, {"method": "PBEsol", "program": "our DFT code", "values": {"formation energy": -1.989}, "vCPU_hours": 0.057, "longest_run": "Our DFT code, PBEsol relaxation (12 atoms, 72 k-points, 7 steps): 19 s on 4 vCPUs (Intel Xeon)"}, {"method": "PBEsol", "program": "VASP 6.6.1", "values": {"formation energy": -1.99}}, {"method": "revPBE", "program": "our DFT code", "values": {"formation energy": -1.782}, "vCPU_hours": 0.14, "longest_run": "Our DFT code, revPBE relaxation (12 atoms, 72 k-points, 14 steps): 38 s on 4 vCPUs (Intel Xeon)"}, {"method": "RPBE", "program": "our DFT code", "caution": "Some of these results are doubtful; see the notes after them.", "values": {"formation energy": -1.792}, "vCPU_hours": 0.24, "longest_run": "Our DFT code, RPBE relaxation (12 atoms, 72 k-points, 33 steps): 1.8 min on 4 vCPUs (Intel Xeon)", "notes_on_the_results": {"notes": ["Its relaxation moved far from the starting structure, so its bonding may differ from the real crystal's."]}}], "GGAs with dispersion forces": [{"method": "BEEF-vdW", "program": "VASP 6.6.1", "values": {"formation energy": -1.937}}, {"method": "optB86b-vdW", "program": "VASP 6.6.1", "values": {"formation energy": -2.09}}, {"method": "optB88-vdW", "program": "VASP 6.6.1", "values": {"formation energy": -2.176}}, {"method": "PBE+D3", "program": "our DFT code", "values": {"formation energy": -1.942}, "vCPU_hours": 0.066, "longest_run": "Our DFT code, PBE+D3 relaxation (12 atoms, 72 k-points, 8 steps): 19 s on 4 vCPUs (Intel Xeon)"}, {"method": "rev-vdW-DF2", "program": "VASP 6.6.1", "values": {"formation energy": -2.078}}, {"method": "revPBE+D3", "program": "our DFT code", "values": {"formation energy": -1.824}, "vCPU_hours": 0.067, "longest_run": "Our DFT code, revPBE+D3 relaxation (12 atoms, 72 k-points, 8 steps): 21 s on 4 vCPUs (Intel Xeon)"}, {"method": "rVV10", "program": "VASP 6.6.1", "values": {"formation energy": -2.123}}, {"method": "vdW-DF-cx", "program": "VASP 6.6.1", "values": {"formation energy": -2.024}}, {"method": "vdW-DF2", "program": "VASP 6.6.1", "values": {"formation energy": -2.24}}, {"method": "vdW-DF3-opt2", "program": "VASP 6.6.1", "values": {"formation energy": -2.113}}, {"method": "BEEF-vdW, with its ensemble's spread", "program": "VASP 6.6.1", "relaxed_again_from": "r²SCAN", "uncertainty_of_the_calculation": {"formation energy": 0.25}, "values": {"formation energy": -1.937}}], "meta-GGAs": [{"method": "LAK", "program": "VASP 6.6.1", "values": {"formation energy": -2.246}}, {"method": "MS2", "program": "VASP 6.6.1", "values": {"formation energy": -1.928}}, {"method": "revTPSS", "program": "VASP 6.6.1", "notes": ["In our tests this functional took one or more elements, which it isn't run on, to energies that seem too low by over 0.1 eV per atom. A compound could do the same."], "values": {"formation energy": -1.876}}, {"method": "r²SCAN", "program": "our DFT code", "values": {"formation energy": -2.141, "cohesive energy": 5.61}, "vCPU_hours": 0.12, "longest_run": "Our DFT code, r²SCAN relaxation (12 atoms, 72 k-points, 8 steps): 29 s on 4 vCPUs (Intel Xeon)"}, {"method": "r²SCAN", "program": "VASP 6.6.1", "values": {"formation energy": -2.143, "cohesive energy": 5.59}}, {"method": "r²SCAN", "program": "ABINIT 10.8.3", "notes": ["With this program's PAW files, the formation energies of some oxides, nitrides and fluorides lay 0.04 to 0.07 eV per atom from another program's in tests."], "values": {"formation energy": -2.123}}, {"method": "r²SCAN+D3", "program": "our DFT code", "values": {"formation energy": -2.15}, "vCPU_hours": 0.088, "longest_run": "Our DFT code, r²SCAN+D3 relaxation (12 atoms, 72 k-points, 5 steps): 19 s on 4 vCPUs (Intel Xeon)"}, {"method": "r²SCAN+D4", "program": "our DFT code", "values": {"formation energy": -2.174}, "vCPU_hours": 0.12, "longest_run": "Our DFT code, r²SCAN+D4 relaxation (12 atoms, 72 k-points, 7 steps): 32 s on 4 vCPUs (Intel Xeon)"}, {"method": "r²SCAN+rVV10", "program": "our DFT code", "values": {"formation energy": -2.184, "cohesive energy": 5.76}, "vCPU_hours": 0.2, "longest_run": "Our DFT code, r²SCAN+rVV10 single point with band energies (12 atoms, 72 k-points, bands at 32 k-points): 28 s on 4 vCPUs (Intel Xeon)"}, {"method": "SCAN", "program": "VASP 6.6.1", "values": {"formation energy": -2.115}}, {"method": "r²SCAN+rVV10, corrected for spin–orbit coupling", "program": "our DFT code", "structure_from": "r²SCAN+rVV10", "spin_orbit_shift_from": {"formation energy": "r²SCAN+rVV10+SOC in our DFT code", "cohesive energy": "r²SCAN+rVV10+SOC in our DFT code"}, "values": {"formation energy": -2.175, "cohesive energy": 5.69}, "vCPU_hours": 0.29, "longest_run": "Our DFT code, r²SCAN+rVV10+SOC single point with band energies (12 atoms, 48 k-points, bands at 14 k-points): 65 s on 16 vCPUs (Intel Xeon)"}, {"method": "r²SCAN, corrected for spin–orbit coupling", "program": "our DFT code", "structure_from": "r²SCAN", "spin_orbit_shift_from": {"formation energy": "r²SCAN+SOC in our DFT code", "cohesive energy": "r²SCAN+SOC in our DFT code"}, "values": {"formation energy": -2.132, "cohesive energy": 5.54}, "vCPU_hours": 0.058, "longest_run": "Our DFT code, r²SCAN+SOC single point with band energies (12 atoms, 48 k-points, bands at 14 k-points): 13 s on 16 vCPUs (Intel Xeon)"}], "functionals with a Hubbard U": [{"method": "PBE+U", "program": "our DFT code", "is_fitted_to_such_measurements": true, "notes": ["The reference energies of O₂, F₂, Cl₂ and each metal with a U, and most values of U, were fitted to measured formation enthalpies, which may have included this crystal's."], "values": {"formation energy": -2.048}, "vCPU_hours": 0.28, "longest_run": "Our DFT code, PBE+U relaxation (12 atoms, 72 k-points, 11 steps): 1.7 min on 4 vCPUs (Intel Xeon)"}], "hybrid functionals": [{"method": "B3LYP", "program": "our DFT code", "values": {"formation energy": -2.119}, "vCPU_hours": 0.93, "longest_run": "Our DFT code, B3LYP relaxation (12 atoms, 36 k-points, 10 steps): 2.5 min on 16 vCPUs (Intel Xeon)"}, {"method": "HSE06", "program": "our DFT code", "values": {"formation energy": -1.959}, "vCPU_hours": 0.87, "longest_run": "Our DFT code, HSE06 relaxation (12 atoms, 36 k-points, 7 steps): 2.0 min on 16 vCPUs (Intel Xeon)"}, {"method": "HSE06", "program": "VASP 6.6.1", "values": {"formation energy": -1.956}}, {"method": "HSE06+D3", "program": "our DFT code", "values": {"formation energy": -1.938}, "vCPU_hours": 1.1, "longest_run": "Our DFT code, HSE06+D3 relaxation (12 atoms, 36 k-points, 7 steps): 98 s on 16 vCPUs (Intel Xeon)"}, {"method": "HSEsol", "program": "our DFT code", "values": {"formation energy": -2.025}, "vCPU_hours": 0.84, "longest_run": "Our DFT code, HSEsol single point with band energies (12 atoms, 48 k-points, bands at 4 k-points): 1.7 min on 16 vCPUs (Intel Xeon)"}, {"method": "PBE0", "program": "our DFT code", "values": {"formation energy": -1.969}, "vCPU_hours": 1.5, "longest_run": "Our DFT code, PBE0 relaxation (12 atoms, 36 k-points, 7 steps): 4.3 min on 16 vCPUs (Intel Xeon)"}, {"method": "r²SCAN0", "program": "our DFT code", "values": {"formation energy": -2.114}, "vCPU_hours": 0.95, "longest_run": "Our DFT code, r²SCAN0 relaxation (12 atoms, 36 k-points, 6 steps): 1.8 min on 16 vCPUs (Intel Xeon)"}, {"method": "r²SCANh", "program": "our DFT code", "values": {"formation energy": -2.129}, "vCPU_hours": 0.59, "longest_run": "Our DFT code, r²SCANh relaxation (12 atoms, 36 k-points, 5 steps): 70 s on 16 vCPUs (Intel Xeon)"}, {"method": "HSE06, corrected for spin–orbit coupling", "program": "our DFT code", "structure_from": "HSE06", "spin_orbit_shift_from": {"formation energy": "r²SCAN+SOC in our DFT code"}, "values": {"formation energy": -1.95}, "vCPU_hours": 0.65, "longest_run": "Our DFT code, HSE06+SOC single point with band energies (12 atoms, 36 k-points, bands at 3 k-points): 2.2 min on 16 vCPUs (Intel Xeon)"}], "the RPA": [{"method": "RPA", "program": "VASP 6.6.1", "structure_from": "r²SCAN", "uncertainty_of_the_calculation": {"formation energy": 0.03, "cohesive energy": 0.05}, "notes": ["The RPA's orbitals, r²SCAN's and not PBEsol's, were chosen here partly because they matched measured energies and volumes slightly better, in tests that may have included this crystal."], "values": {"formation energy": -2.08, "cohesive energy": 5.31}}], "quantum Monte Carlo and coupled clusters": [{"method": "AFQMC", "program": "Our DFT code; VASP 6.6.1", "structure_from": "r²SCAN", "uncertainty_of_the_calculation": {"cohesive energy": 0.11}, "notes": ["Our DFT code calculated the energy by auxiliary-field quantum Monte Carlo (AFQMC) for the structure that r²SCAN relaxed, in a supercell of 12 atoms at one k-point, with a basis made from PBEsol's orbitals. VASP carried it to the infinite crystal by the random-phase approximation (RPA) on Hartree–Fock orbitals."], "values": {"cohesive energy": 5.61}}, {"method": "diffusion Monte Carlo", "program": "QMCPACK 4.4.0; Quantum ESPRESSO 7.5", "structure_from": "r²SCAN", "uncertainty_of_the_calculation": {"cohesive energy": 0.12}, "notes": ["In our tests, compounds of Nb, Mo, Rh, Pd, W and Pt were bound too weakly, by up to 1.5 eV for each such atom, so the cohesive energy of ZnWO₄ may be up to 0.25 eV per atom too low, beyond its error.", "Spin–orbit coupling, which is left out, lowers the free atoms by about 0.06 eV per atom, by measured or calculated levels, so the cohesive energy of ZnWO₄ is too high by up to about that much, here and in a functional alike."], "values": {"cohesive energy": 5.49}}]}, "without_a_value": [{"methods": ["AM05 in VASP"], "why": "It ran, and gave no value of this that we count. Its report says: Elemental O couldn't be calculated in AM05, so there is no formation energy."}, {"methods": ["r²SCAN-L in VASP"], "why": "Our set-up doesn't run it."}, {"methods": ["OFR2 in VASP"], "why": "Our set-up doesn't run it."}]}